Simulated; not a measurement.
{"formula": "GaF3", "space_group": "Cmcm", "property": "Bader charges", "method": {"name": "r²SCAN, with Bader's analysis of the density", "program": "our DFT code", "known_error": "In our tests on over 100 crystals, our DFT code's and VASP's mean charges of an element differed by 0.01 e in the median, and by about 0.3 e at most, in perchlorates, where our DFT code's match a calculation with all the electrons."}, "notes": ["A Bader charge is not an oxidation state: in a salt it's usually smaller, and in an alloy it also counts how the atoms share the space.", "Our own script averages the atoms' charges, and gives any maximum of the density on a bond between two like atoms of a non-metal or metalloid to those atoms.", "The remaining notes are on the crystal's structure and ground state.", "The gap of a halide in r²SCAN is typically 25 to 35% too narrow, by our tests."], "structure": {"cell": {"a": 7.204, "b": 12.325, "c": 7.284}, "sites": [["Ga", "4a", 0, 0, 0], ["Ga", "8d", 0.25, 0.25, 0], ["F", "4c", 0, 0.0413, 0.25], ["F", "8f", 0, 0.2841, 0.0512], ["F", "8g", 0.2098, 0.7163, 0.25], ["F", "16h", 0.1862, 0.104, 0.5468]], "relaxed_in": "r²SCAN", "starting_structure": "a calculated one from the Materials Cloud three-dimensional crystals database, as copied in the data set Massive Atomic Diversity"}, "values": {"mean_charges_e": {"Ga": 2.25, "F": -0.75}, "mean_basin_volumes_Å3": {"Ga": 6.4, "F": 13.7}}, "ground_state": {"method": "r²SCAN", "program": "our DFT code", "energy_above_hull_meV_per_atom": 10, "magnetic_order": "none"}, "notes_on_the_results": {"notes": ["The basins leave out 12% of the cell, where the density is under 0.001 electrons per bohr³.", "The remaining notes are on the crystal's structure and ground state.", "The crystal lies 10 meV per atom above another structure of this formula, a measured one (COD 8100893) in space group R-3c."]}, "run_times": {"this_property": ["Our DFT code, r²SCAN single point with Bader charges (24 atoms, 135 k-points): 10 s on 16 vCPUs (AMD EPYC)."]}}